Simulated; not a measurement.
{"formula": "TaPd4Cu", "space_group": "C2/m", "property": "orbital make-up of the electronic states", "method": {"name": "r²SCAN, with Löwdin's projections of the states", "program": "our DFT code", "known_error": "In our tests on 61 crystals, our DFT code and VASP agreed within 0.05 eV on a centre and 1 point on a share nine times in ten, but another choice of orbitals often changes a share by 10 to 60% of itself, and typically moves a centre by 0.1 eV, or by 0.3 for an early metal's d and 0.7 for a metal's p."}, "notes": ["Our DFT code projects the states on free atoms' orbitals, made orthogonal by Löwdin's method, and our own script averages over energy, so counts and shares are approximate.", "A shell's centre is the mean energy of the middle 80% of its filled states, over all its element's atoms, and its marks are the means around their 10% and 90% points. Its count includes its share of the bonds, so a formally empty shell has one too.", "Energies are from the Fermi level, and states are counted down to −12 eV, or −17 for Ta 5d. A shell may have gaps between its marks, so its centre is a mean and needn't be a level. Weight in a distant band can pull a mark far out, and the centre too.", "Densities of states are of both spins, and are converged to about 5%, except beside narrow peaks and in dips. Those at the Fermi level are averaged over about 0.1 eV, so beside a steep edge they take in its tail.", "The rest of the states lies in shells that aren't named, such as most elements' outer s, or in no orbital, as between the atoms. Most metals' empty p shells aren't projected on, so their neighbours' counts and shares take in part of that weight.", "These states are calculated without spin–orbit coupling, which would split Ta 5d."], "structure": {"cell": {"a": 9.18, "b": 3.625, "c": 5.613, "beta": 108.93}, "sites": [["Ta", "2a", 0, 0, 0], ["Pd", "4i", 0.3382, 0, 0.1721], ["Pd", "4i", 0.3462, 0, 0.6691], ["Cu", "2c", 0, 0, 0.5]], "relaxed_in": "r²SCAN", "starting_structure": "a calculated one from the Alexandria database"}, "values": {"filled_shells": {"Ta 5d": {"electrons_per_atom": 3.7, "centre_eV": -3.43, "lower_mark_eV": -5.5, "upper_mark_eV": -0.6}, "Pd 4d": {"electrons_per_atom": 9.3, "centre_eV": -3.32, "lower_mark_eV": -5.3, "upper_mark_eV": -1.3}, "Cu 3d": {"electrons_per_atom": 9.7, "centre_eV": -2.7, "lower_mark_eV": -4.3, "upper_mark_eV": -1.5}}, "states_at_the_fermi_level_per_eV_per_atom": 0.41, "mean_states_per_eV_per_atom_in_ranges_from_the_fermi_level": {"−1.5 to 0 eV": 0.82, "−0.3 to 0 eV": 0.44, "0 to 0.3 eV": 0.39, "0 to 1.5 eV": 0.51}, "shares_at_the_fermi_level_percent": {"Pd 4d": 33, "Ta 5d": 33, "Cu 3d": 5, "the rest": 29}, "states_at_the_fermi_level_per_eV_per_atom_of_its_element": {"Ta 5d": 0.82, "Pd 4d": 0.21, "Cu 3d": 0.13}}, "ground_state": {"method": "r²SCAN", "program": "our DFT code", "energy_above_hull_meV_per_atom": 26, "magnetic_order": "none"}, "notes_on_the_results": {"notes": ["Within 1.5 eV of the Fermi level the density of states, per eV and atom and averaged over about 0.1 eV, is highest (1.55) at the lower end of that range. Within 1.5 eV of the Fermi level it is lowest (0.31) at +0.75 eV."]}, "run_times": {"this_property": ["Our DFT code, r²SCAN single point with density of states (6 atoms, 847 k-points, 5,200-point k-mesh for the density of states): 36 s on 16 vCPUs (AMD EPYC)."]}}